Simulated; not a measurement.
{"property": "adsorption energy", "adsorbate": "SiH2I2", "adsorbate_name": "diiodosilane", "adsorbate_formula": "H2I2Si", "surface": "bare MgO(100)", "series": ["Adsorption of the disubstituted silanes, SiH2X2, on bare MgO(100), changing the group X", "Adsorption of SiH2I2 on bare oxides, changing the oxide"], "definition": "The energy of the slab with one adsorbate, less those of the relaxed clean slab and the free adsorbate, so that a negative one means binding. It has no zero-point, thermal or spin–orbit term.", "method": "Plane-wave PAW DFT, with a dipole correction and Gaussian smearing of 0.01 eV, extrapolated to none. r²SCAN+rVV10 relaxed the slabs at a cutoff of 570 eV with the Γ point. rev-vdW-DF2, RPBE-D3, HSE06-D3 and ωB97M-V are self-consistent single points on those structures, at 510 eV (570 for ωB97M-V). D3 is the dftd3 library's, with zero damping for RPBE and Becke–Johnson damping for HSE06. The free adsorbate is in a box, at Γ. The DFT code's cutoffs are the middle of a smooth edge, and its single points have its search for lower electronic states. The slab's runs have no spin, and that with the adsorbate was tested for a magnetic state.", "slab": "The slab was cut from the bulk crystal, with 3 planes, of which the lowest is held. Its back is bare and relaxed. Its cell has 48 Mg and 48 O, and one adsorbate on one side, which is 0.71 per nm².", "search": "The learned potential PET-MAD with D3 proposed poses from 80 starts and 48 further moves. DFT took a few steps in 3 trials, and went on to relax 1. The search was for the whole molecule, and didn't look for its reactions, whose products may lie much lower. Starts were put in contact, so a barrier may lie between the gas and a structure here.", "known_errors": "Against 25 measured energies of small molecules on bare MgO, TiO₂ and ZnO, r²SCAN+rVV10 passed our check. It missed them by 0.12 eV on average (20% of their mean), always binding too strongly, and changes between like cases by 0.08 eV (23%). The other methods' errors in the energies were 9% in rev-vdW-DF2, 17% in RPBE-D3, 24% in HSE06-D3 and 19% in ωB97M-V. None of those adsorbates had I or Si, so this case counts as unchecked. In 76 adsorptions of molecules on silicon and, less often, its oxide and nitride, mostly weak ones, the mean differences from our values corrected to CCSD(T) were 8% (0.05 eV) for r²SCAN+rVV10, 10% for rev-vdW-DF2, 12% for ωB97M-V, 15% for RPBE-D3 and 17% for HSE06-D3. In 70 random cases, two searches that were at least as thorough as this one differed by over 0.05 eV in five (by up to 1.2 eV, or about 50%), and in a sixth only one of them found a minimum with the molecule whole. So a lower structure is missed in a few per cent or more. In 25 cases, 1.3 to 2 times the area moved the energy by 0.02 eV on average (1%), and 0.19 at most. In 27 cases on nine crystalline faces, a slab half as thick again moved it by 0.01 eV on average (1%) and 0.08 at most, but on rutile TiO₂(110) the thickness moved it by up to 0.3 eV (12%).", "adsorption_energy_eV": {"r²SCAN+rVV10": -1.47, "rev-vdW-DF2": -1.14, "RPBE-D3": -1.47, "HSE06-D3": -2.0, "ωB97M-V": -1.45}, "agreement": "The 5 functionals agree on the sign. They span 0.86 eV, or 59% of r²SCAN+rVV10's value.", "log10_of_the_desorption_rate_per_s": {"about": "Only an estimate, which takes the binding energy for the barrier. Its prefactor of 1e16 per second is assumed, and could be off by two or three powers of ten. Each 0.1 eV of error in the energy is about another, and r²SCAN+rVV10 mostly binds too strongly, so the true rate is probably higher, and may lie outside the range. A reaction may come first.", "150 °C": {"r²SCAN+rVV10": -2, "range_over_the_functionals": [-8, 2]}, "300 °C": {"r²SCAN+rVV10": 3, "range_over_the_functionals": [-2, 6]}}, "in_r²SCAN+rVV10": {"geometry": {"about": "A bond here is a distance within 0.4 Å of the sum of two covalent radii, or 0.3 Å with H.", "binding": "Its Si is bonded to 1 O of the surface; 2 of its I are each bonded to 1 Mg of the surface.", "bonds_to_the_surface": {"adsorbate Si (which had bonds to 2 H and 2 I) to surface O (which had bonds to 5 Mg)": {"ang": [1.69], "bond_index_ICOBI": [0.72]}, "adsorbate I (which had bonds to 1 Si) to surface Mg (which had bonds to 5 O)": {"ang": [3.05, 3.06], "bond_index_ICOBI": [0.1, 0.1]}}, "height_of_its_lowest_Si_over_the_outermost_Mg_and_O_ang": 2.05, "its_most_changed_bonds_free_and_adsorbed_ang": {"I–Si": [[2.435, 2.639], [2.435, 2.637]], "Si–H": [[1.475, 1.503], [1.475, 1.502]]}, "largest_move_in_the_slab_but_for_H_ang": {"O": 0.35}, "shortest_distance_to_its_periodic_images_ang": 9.1}, "parts_of_the_energy_eV": {"straining_the_slab": 0.97, "straining_the_adsorbate": 2.5, "joining_the_two_in_those_shapes": -4.94}, "rVV10's_term_within_the_whole_eV": -0.39, "bader_charges_e": {"net_on_the_adsorbate's_atoms": -0.07, "at_its_closest_bonds_before_and_after": {"adsorbate Si (which had bonds to 2 H and 2 I)": [2.51, 2.63], "surface O (which had bonds to 5 Mg)": [-1.74, -1.75], "adsorbate I (which had bonds to 1 Si)": [-0.59, -0.64], "surface Mg (which had bonds to 5 O)": [1.74, 1.74]}}, "dipole_of_the_free_adsorbate_debye": 0.78, "shift_of_the_vacuum_level_on_adsorption_eV": 1.12, "vibrations": {"about": "Harmonic and unscaled. The slab is fixed but for atoms bonded to the adsorbate (unless 6.5 or more times as heavy as their partner), so some modes are partly the slab's. The zero-point change is with all of it fixed. The adsorbed list has only modes with over 12% of their kinetic energy on the adsorbate, so it may lack the Si–O and I–Mg stretching against the surface, in which mostly the slab's lighter atom moves. Modes against the surface are rough, and those under 100 cm⁻¹ aren't listed.", "free_per_cm": [2261, 2242, 929, 792, 664, 497, 395, 326], "adsorbed_per_cm": [2076, 2004, 908, 901, 893, 874, 751, 402, 374, 322, 227, 221, 219], "change_of_zero_point_energy_on_adsorption_eV": 0.05}, "structure": {"about": "In Å, from the slab's nearest atom, with z along the outward normal.", "cell_ang": [[11.866, 0.0, 0.0], [0.0, 11.866, 0.0], [0.0, 0.0, 25.0]], "adsorbate": ["Si 0.00 0.00 1.69", "H -1.05 -1.05 1.91", "H 1.05 1.05 1.91", "I 1.72 -1.72 2.72", "I -1.72 1.72 2.72"], "nearest_atoms_of_the_slab": ["O 0.00 0.00 0.00", "Mg -1.56 -1.56 -0.34", "Mg 1.56 1.56 -0.34", "Mg 1.59 -1.59 -0.33", "Mg -1.59 1.59 -0.33", "O 2.96 0.00 -0.38", "O 0.00 -2.96 -0.38", "O -2.96 0.00 -0.38", "O 0.00 2.96 -0.38", "O -2.98 -2.98 -0.36", "O 2.98 2.98 -0.36", "O 3.00 -3.00 -0.41", "O -3.00 3.00 -0.41"]}}, "orbital_levels_from_the_vacuum_eV": {"about": "A thin slab's edges differ from a thick crystal's, and may be those of either face. An empty level within 1.2 eV of the vacuum is left out.", "r²SCAN+rVV10": {"clean_slab_over_the_whole_zone": {"highest_filled": -5.45, "lowest_empty": -1.36}, "free_adsorbate": {"highest_filled": -6.93, "lowest_empty": -2.03}, "with_the_adsorbate_on_the_mesh": {"highest_filled": -6.36, "lowest_empty": -2.37, "shares_of_those_on_the_adsorbate": [0.87, 0.12]}}, "HSE06": {"clean_slab_over_the_whole_zone": {"highest_filled": -6.1, "lowest_empty": -1.22}, "free_adsorbate": {"highest_filled": -7.38, "lowest_empty": -1.9}, "with_the_adsorbate_on_the_mesh": {"highest_filled": -6.79, "lowest_empty": -2.28, "shares_of_those_on_the_adsorbate": [0.92, 0.04]}}}, "runs_below": "They are those on the slab with its adsorbate, and any that ran out of memory. The references' had like inputs, and are left out with their warnings. The first steps were stopped after six on purpose, which the DFT code can call a failure.", "run_times": ["search for poses with the learned potential PET-MAD-S 1.6.0 and D3 (101 atoms): 846 s on 16 vCPUs (AMD EPYC).", "r²SCAN+rVV10 first steps from several poses in the DFT code (101 atoms): 418 s on 8 vCPUs (Intel Xeon).", "r²SCAN+rVV10 relaxation (101 atoms): 56 s on 8 vCPUs (AMD EPYC).", "r²SCAN+rVV10 forces at displaced structures, for vibrations, in the DFT code (101 atoms): 2,152 s on 8 vCPUs (Intel Xeon).", "r²SCAN+rVV10 single point (101 atoms): 228 s on 8 vCPUs (Intel Xeon).", "rev-vdW-DF2 and RPBE single points (101 atoms): 101 s on 8 vCPUs (Intel Xeon).", "HSE06 single point (101 atoms): 321 s on 8 vCPUs (AMD EPYC).", "ωB97M-V single point (101 atoms): 1,123 s on 8 vCPUs (Intel Xeon)."]}